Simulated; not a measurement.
{"title": "Co-reactant's ligand exchange, on α-cristobalite SiO₂(101) with 4.9 single silanols per nm²: first Sn(NMe₂)₄ binds at O–H and loses NMe₂ as HNMe₂; and in this step H₂O replaces the grafted group's NMe₂ with OH, releasing HNMe₂, helped by one H₂O from the gas, which passes the proton on", "sort": "co-reactant's ligand exchange", "process": "Steps of this sort occur in a co-reactant's half-cycle of atomic layer deposition. These molecules and this surface are one of many combinations that were calculated for comparison, and need not be a working process.", "equation": "O–Sn(NMe₂)₃* + H₂O + H₂O → O–Sn(NMe₂)₂(OH)* + HNMe₂ + H₂O", "notation": "A star marks what is bound to the surface. The atoms before a grafted atom count the surface's hydrogens that its ligands have taken, and it may be bonded to more. NMe₂ is dimethylamido. Energies from the gas include the helping molecule's own adsorption.", "surface": "α-cristobalite SiO₂(101) with 4.9 single silanols per nm², carrying the product of O–H* + Sn(NMe₂)₄ → O–Sn(NMe₂)₃* + HNMe₂. Its Sn atom is bonded to one O of the face's own", "molecules": ["Sn(NMe₂)₄, tetrakis(dimethylamido)tin (TDMASn)", "H₂O, water", "HNMe₂, dimethylamine"], "series": [{"series": "on α-cristobalite SiO₂(101) with 4.9 single silanols per nm²: first M(NMe₂)₄ binds at O–H and loses NMe₂ as HNMe₂; and in this step H₂O replaces the grafted group's NMe₂ with OH, releasing HNMe₂, helped by one H₂O from the gas, which passes the proton on", "what_changes": "the central atom M", "here": "Sn"}, {"series": "on α-cristobalite SiO₂(101) with 4.9 single silanols per nm²: first SnL₄ binds at O–H and loses L as HL; and in this step H₂O replaces the grafted group's L with OH, releasing HL, helped by one H₂O from the gas, which passes the proton on", "what_changes": "the ligand L", "here": "NMe₂"}, {"series": "on α-cristobalite SiO₂(101) with 4.9 single silanols per nm²: first a precursor of Sn binds at O–H and loses NMe₂ as HNMe₂; and in this step H₂O replaces the grafted group's NMe₂ with OH, releasing HNMe₂, helped by one H₂O from the gas, which passes the proton on", "what_changes": "the rest of the precursor", "here": "Sn(NMe₂)₄"}, {"series": "on α-cristobalite SiO₂(101) with 4.9 single silanols per nm²: first Sn(NMe₂)₄ binds at O–H and loses NMe₂ as HNMe₂; and in this step H₂O replaces the grafted group's NMe₂ with OH, releasing HNMe₂, with or without a helper, whose own adsorption counts in energies from the gas", "what_changes": "the helping molecule", "here": "one H₂O from the gas, which passes the proton on"}], "method": {"slab": "The slab was cut from the bulk crystal, with two sheets of tetrahedra. Its lowest layers are held at the bulk's places, and their cut bonds are capped with H. Its top was annealed with the learned potential PET-MAD-S 1.6, and r²SCAN+rVV10 then chose among several forms. The cell has r²SCAN+rVV10's own lattice constants. For this record DFT relaxed all but the 40 held atoms of the slab's 139 (SnSi₃₂C₆H₃₃N₃O₆₄), in a periodic cell of 12.86 by 12.86 Å at 99° (1.63 nm²) that is 27.5 Å high.", "dft": "Plane-wave PAW DFT in our DFT code, with a cutoff of 540 eV (around which the plane waves fade out), the Γ point alone, Gaussian smearing of 0.01 eV and a dipole correction. Each gas is one molecule in a box, at the same cutoff. Structures were converged on r²SCAN+rVV10's own forces, to 0.03 eV/Å unless a doubt says otherwise, by our optimiser, in which a learned potential only chooses the next point. Each energy is then a single point with a search for lower electronic states, magnetic ones included. The values in HSE06-D3(BJ), rev-vdW-DF2, RPBE and ωB97M-V are such single points on r²SCAN+rVV10's structures, and not those methods' own minima or saddles. RPBE has no dispersion term, so can put a state that dispersion binds, as it does a large adsorbed molecule, far too high.", "search": "Paths were searched with the potential PET-MAD (PET-MAD-S 1.6, learned from r²SCAN without spin), with D3(BJ) added. From 3 choices of reacting atoms it relaxed 224 poses with the bonds half made, tried to climb from 32 of them to saddles, and drove the bonds from 20 other starts, and found 38 paths, repeats included. A second learned potential made 186 further searches for saddles and relaxed 200 poses of the adsorbed gas. 6 of the lowest paths were then tried in DFT. The record gives one that runs downhill from the gas if there is one, and otherwise the lowest, preferring those without side reactions. Each saddle has a negative curvature in DFT, and was followed down on both sides. A lower path, or another reaction altogether, may exist. Any barrier between the gas and the path's start wasn't searched for in DFT.", "clusters": "A value “on a cluster” is the slab's in ωB97M-V, plus the named method's less ωB97M-V's on C2H15N3O3Sn, which is cut from each structure around the reacting atoms, with H on its 5 cut bonds. A gas is its own cluster. Those runs are our DFT code's, all-electron and scalar-relativistic, with the functionals in x2c-TZVPPall with added diffuse functions, and with no counterpoise correction. CCSD(T) is on restricted Hartree–Fock orbitals, with a frozen core and frozen natural orbitals, in x2c-TZVPPall, and MP2 adds the step to x2c-QZVPPall with diffuse functions, without extrapolating. Whatever the cluster leaves out, such as most of a molecule's binding by dispersion, stays the hybrid's. As a test of the cut, the change from r²SCAN+rVV10 to ωB97M-V in the barrier differs by 0.05 eV between cluster and slab, or 44% of that value.", "zero_point_terms": "They are harmonic, from the vibrations of 19 atoms at and around the reacting bonds, with all the others held. Each is for r²SCAN+rVV10's own states, and needn't suit a method whose value is between others.", "warnings": "The optimiser's points go through the program's interface for dynamics, which can warn of a trajectory's energy whenever the search jumps to an unrelated structure. A real change of electronic state at a given structure shows against its single point, and is then listed as a doubt."}, "known_errors": ["This sort of step missed our check against measurements. Against 4 measured apparent activation energies, of silanes with silica's OH and of water with Al–CH₃, with zero-point terms added, r²SCAN+rVV10 was off by 0.27 eV on average (31% of their mean size), and too low in 2. On the same structures the error was 0.26 eV (30%) in HSE06-D3(BJ), 0.28 eV (33%) in rev-vdW-DF2, 0.48 eV (56%) in RPBE. Of 5 differences over 0.3 eV between those cases, r²SCAN+rVV10 had the right sign in 3, and was off by 0.45 eV (55%) on average. One reference was measured in supercritical CO₂, and one is our slope through two measured rates. No barrier of a metal precursor, or on a nitride, was checked. As a rough test of energies, one molecule's ligand exchanges in r²SCAN+rVV10 released this share of a whole cycle's measured heat, which includes the film's condensation: 72% for Al₂O₃.", "In 97 random steps of this kind, searched with one potential, a second search with twice the tries found a path more than 0.1 eV lower, or one with no barrier, in 16, where barriers averaged 0.9 eV. Three slower ones hadn't ended, and neither search can find a mechanism that wasn't among its routes.", "On our structures, mostly of non-metals, VASP's single points repeated 133 of r²SCAN+rVV10's barriers to 0.008 eV on average (1% of their mean size), and 159 reaction energies to 0.012 eV (1%). A finer k-mesh moved such values by under 0.01 eV on average (under 1%), and by 0.17 eV at most.", "Energies are electronic ones, extrapolated to no smearing, with no zero-point, thermal or entropy terms and no spin–orbit coupling. They hold for this slab and coverage, and the slab's size wasn't varied for this case."], "reacting_bonds": {"site_and_mechanism": "at the grafted Sn, with H₂O passing the proton on", "bonds_to_form": ["H141–O143", "H144–N132", "Sn112–O140"], "bonds_to_break": ["O143–H144", "O140–H141"], "bonds_free_to_break_or_stay": ["Sn112–N132"]}, "outcome": "One saddle was found on the path. The path's largest rise is from the path's end to the products apart.", "values": [{"quantity": "barrier", "definition": "The energy of the saddle less that of the adsorbed complex. The path itself starts 0.06 eV above the latter, and no barrier between those two was calculated.", "eV": {"r²SCAN+rVV10": 0.11, "CCSD(T) on a cluster": 0.36, "HSE06-D3(BJ)": 0.34, "rev-vdW-DF2": 0.19, "RPBE": 0.65, "ωB97M-V": 0.3}, "agreement": "The slab's 4 methods with dispersion span 0.23 eV, or 209% of r²SCAN+rVV10's value.", "zero_point_term_to_add_eV": {"r²SCAN+rVV10": -0.12}}, {"quantity": "saddle's energy from the gas", "definition": "The energy of the saddle less that of the reactants apart. It's negative where the saddle lies below the gas's level.", "eV": {"r²SCAN+rVV10": -1.14, "CCSD(T) on a cluster": -0.78, "HSE06-D3(BJ)": -0.86, "rev-vdW-DF2": -0.99, "RPBE": 0.04, "ωB97M-V": -0.83}, "agreement": "The slab's 4 methods with dispersion agree on the sign, and span 0.31 eV, or 27% of r²SCAN+rVV10's value. RPBE, without dispersion, has the opposite sign to r²SCAN+rVV10.", "zero_point_term_to_add_eV": {"r²SCAN+rVV10": 0.11}}, {"quantity": "reverse barrier", "definition": "The energy of the saddle less that of the path's end.", "eV": {"r²SCAN+rVV10": 0.59, "CCSD(T) on a cluster": 0.74, "HSE06-D3(BJ)": 0.58, "rev-vdW-DF2": 0.5, "RPBE": 0.51, "ωB97M-V": 0.72}, "agreement": "The slab's 4 methods with dispersion span 0.22 eV, or 37% of r²SCAN+rVV10's value.", "zero_point_term_to_add_eV": {"r²SCAN+rVV10": -0.18}}, {"quantity": "largest rise", "definition": "Each method's own largest rise from one state to a later one, between the reactants and the products, among the states that it calculated. In r²SCAN+rVV10 it's from the path's end to the products apart.", "eV": {"r²SCAN+rVV10": 1.49, "CCSD(T) on a cluster": 1.39, "HSE06-D3(BJ)": 1.29, "rev-vdW-DF2": 1.3, "RPBE": 0.65, "ωB97M-V": 1.39}, "agreement": "The slab's 4 methods with dispersion span 0.20 eV, or 13% of r²SCAN+rVV10's value.", "zero_point_term_to_add_eV": {"r²SCAN+rVV10": -0.22}}, {"quantity": "adsorption energy", "definition": "The energy of the adsorbed complex less that of the reactants apart. It's negative where the gas binds, before it reacts. Only places near the reacting sites were searched.", "eV": {"r²SCAN+rVV10": -1.25, "CCSD(T) on a cluster": -1.14, "HSE06-D3(BJ)": -1.19, "rev-vdW-DF2": -1.18, "RPBE": -0.61, "ωB97M-V": -1.13}, "agreement": "The slab's 4 methods with dispersion agree on the sign, and span 0.12 eV, or 10% of r²SCAN+rVV10's value. RPBE, without dispersion, has the same sign as r²SCAN+rVV10.", "zero_point_term_to_add_eV": {"r²SCAN+rVV10": 0.22}}, {"quantity": "reaction energy", "definition": "The energy of the products apart less that of the reactants apart. It's negative where the step releases energy. The surface after was relaxed from this path's end, and may not be in its lowest form.", "eV": {"r²SCAN+rVV10": -0.23, "CCSD(T) on a cluster": -0.13, "HSE06-D3(BJ)": -0.15, "rev-vdW-DF2": -0.19, "RPBE": -0.52, "ωB97M-V": -0.17}, "agreement": "The slab's 4 methods with dispersion agree on the sign, and span 0.08 eV, or 35% of r²SCAN+rVV10's value. RPBE, without dispersion, has the same sign as r²SCAN+rVV10.", "zero_point_term_to_add_eV": {"r²SCAN+rVV10": 0.07}}, {"quantity": "reaction energy to the lowest product found", "definition": "The same equation's energy, to the lowest product of a separate search over sites and conformers, which a learned potential proposed and DFT relaxed. No path to that product was calculated. This case's series take this value. Its route or site, before it relaxed: at the grafted Sn, with H₂O passing the proton on. In it Sn112 is bonded to O98, O140, N132 and N123; O140 is bonded to H142 and Sn112.", "eV": {"r²SCAN+rVV10": -0.32, "HSE06-D3(BJ)": -0.24, "rev-vdW-DF2": -0.25, "RPBE": -0.59, "ωB97M-V": -0.29}, "agreement": "The slab's 4 methods with dispersion agree on the sign, and span 0.08 eV, or 25% of r²SCAN+rVV10's value. RPBE, without dispersion, has the same sign as r²SCAN+rVV10."}, {"quantity": "reaction energy before anything leaves", "definition": "The energy of the path's end less that of the reactants apart.", "eV": {"r²SCAN+rVV10": -1.73, "CCSD(T) on a cluster": -1.52, "HSE06-D3(BJ)": -1.44, "rev-vdW-DF2": -1.49, "RPBE": -0.48, "ωB97M-V": -1.56}, "agreement": "The slab's 4 methods with dispersion agree on the sign, and span 0.29 eV, or 17% of r²SCAN+rVV10's value. RPBE, without dispersion, has the same sign as r²SCAN+rVV10.", "zero_point_term_to_add_eV": {"r²SCAN+rVV10": 0.29}}, {"quantity": "desorption energy of what leaves", "definition": "The energy of the products apart less that of the path's end. It includes the surface's relaxation afterwards, and no barrier to it was searched for.", "eV": {"r²SCAN+rVV10": 1.49, "CCSD(T) on a cluster": 1.39, "HSE06-D3(BJ)": 1.29, "rev-vdW-DF2": 1.3, "RPBE": -0.05, "ωB97M-V": 1.39}, "agreement": "The slab's 4 methods with dispersion agree on the sign, and span 0.20 eV, or 13% of r²SCAN+rVV10's value. RPBE, without dispersion, has the opposite sign to r²SCAN+rVV10.", "zero_point_term_to_add_eV": {"r²SCAN+rVV10": -0.22}}], "rate_constants": {"about": "log₁₀ of rates in s⁻¹ over one saddle at one site, by harmonic transition-state theory. Each takes its method's energies, and r²SCAN+rVV10's quantum vibrations of the atoms that the zero-point terms cover, with those under 50 cm⁻¹ raised to that. The spread is that of the methods with dispersion. It isn't the whole error, since tunnelling, other paths, anharmonic motion and the other atoms' entropy are left out. None is given where a barrier is too low for the theory, or from a molecule that the method binds by under 3kT. They haven't been checked against measurements, and aren't rates of growth or etching.", "tables": [{"of": "From the adsorbed complex over the saddle. The molecule can desorb instead, so this doesn't rank gases by how readily they react. The products lie above this saddle, so the whole step can be far slower.", "rates": [{"celsius": 100, "log10_per_second": {"r²SCAN+rVV10": null, "CCSD(T) on a cluster": 8.5, "HSE06-D3(BJ)": 8.9, "rev-vdW-DF2": 10.9, "RPBE": 4.7, "ωB97M-V": 9.4}}, {"celsius": 200, "log10_per_second": {"r²SCAN+rVV10": null, "CCSD(T) on a cluster": 9.2, "HSE06-D3(BJ)": 9.4, "rev-vdW-DF2": 11.0, "RPBE": 6.1, "ωB97M-V": 9.8}}, {"celsius": 300, "log10_per_second": {"r²SCAN+rVV10": null, "CCSD(T) on a cluster": 9.6, "HSE06-D3(BJ)": 9.8, "rev-vdW-DF2": 11.1, "RPBE": 7.1, "ωB97M-V": 10.1}}, {"celsius": 400, "log10_per_second": {"r²SCAN+rVV10": null, "CCSD(T) on a cluster": 9.9, "HSE06-D3(BJ)": 10.1, "rev-vdW-DF2": 11.2, "RPBE": 7.7, "ωB97M-V": 10.3}}]}, {"of": "Backwards from the path's end over the saddle. The molecule can desorb instead, so this doesn't rank gases by how readily they react.", "rates": [{"celsius": 100, "log10_per_second": {"r²SCAN+rVV10": 6.7, "CCSD(T) on a cluster": 4.6, "HSE06-D3(BJ)": 6.8, "rev-vdW-DF2": 7.8, "RPBE": null, "ωB97M-V": 4.8}, "spread_in_decades": 3.2}, {"celsius": 200, "log10_per_second": {"r²SCAN+rVV10": 7.8, "CCSD(T) on a cluster": 6.2, "HSE06-D3(BJ)": 7.9, "rev-vdW-DF2": 8.7, "RPBE": null, "ωB97M-V": 6.3}, "spread_in_decades": 2.5}, {"celsius": 300, "log10_per_second": {"r²SCAN+rVV10": 8.5, "CCSD(T) on a cluster": 7.2, "HSE06-D3(BJ)": 8.6, "rev-vdW-DF2": 9.3, "RPBE": null, "ωB97M-V": 7.3}, "spread_in_decades": 2.1}, {"celsius": 400, "log10_per_second": {"r²SCAN+rVV10": 9.1, "CCSD(T) on a cluster": 7.9, "HSE06-D3(BJ)": 9.1, "rev-vdW-DF2": 9.7, "RPBE": null, "ωB97M-V": 8.0}, "spread_in_decades": 1.8}]}]}, "states": {"about": "All of these are r²SCAN+rVV10's, unless a key names another method. An atom's number is its place in the cell, and a bonded neighbour is any atom within about 1.3 times the sum of the covalent radii, which at a saddle can be a mere contact. Energies count from the surface before the step, with any arriving gas far away. An imaginary wavenumber is from DFT's curvature along a direction that the optimiser's model gave, so its size is a lower limit. Stiff vibrations are the harmonic ones above 1300 cm⁻¹, of the atoms around the reacting bonds alone. A slab's gap and edges are those of the whole thin slab at its k-points, surface states and underside included, so they aren't the material's own. Where a molecule has no bound empty level, its LUMO is a state of its box. The dipole is the whole cell's, and is positive where its positive end is on top.", "in_order": [{"state": "the surface before the step", "is": "a minimum", "lengths_Å": {"Sn112–N132": 2.01}, "bonded_neighbours_Å": {"Sn112": "O98 1.95, N132 2.01, N123 2.04, N114 2.06", "N132": "C133 1.45, C131 1.45, Sn112 2.01"}, "bader_charges_e": {"Sn112": 2.22, "N132": -1.25}, "gap_eV": {"r²SCAN+rVV10": 3.51, "HSE06-D3(BJ)": 4.59}, "band_edges_from_the_vacuum_eV": {"r²SCAN+rVV10": {"highest_filled": -5.1, "lowest_empty": -1.59}, "HSE06-D3(BJ)": {"highest_filled": -5.77, "lowest_empty": -1.18}}, "dipole_e_Å": 0.83}, {"state": "the first arriving gas", "is": "a molecule of H₂O", "lengths_Å": {"O140–H141": 0.96}, "stiff_vibrations_per_cm": [1642, 3811, 3913], "bonded_neighbours_Å": {"O140": "H141 0.96, H142 0.96", "H141": "O140 0.96"}, "bader_charges_e": {"O140": -1.13, "H141": 0.57}, "homo_lumo_gap_eV": {"r²SCAN+rVV10": 7.22, "HSE06-D3(BJ)": 7.97}}, {"state": "the second arriving gas", "is": "a molecule of H₂O", "lengths_Å": {"O143–H144": 0.96}, "stiff_vibrations_per_cm": [1642, 3811, 3913], "bonded_neighbours_Å": {"O143": "H144 0.96, H145 0.96", "H144": "O143 0.96"}, "bader_charges_e": {"O143": -1.13, "H144": 0.57}, "homo_lumo_gap_eV": {"r²SCAN+rVV10": 7.22, "HSE06-D3(BJ)": 7.97}}, {"state": "the adsorbed complex", "is": "a minimum off the path, the lowest that was found with the gas whole, which may lie at another site", "energy_eV": -1.25, "lengths_Å": {"H141–O143": 3.23, "O143–H144": 0.97, "O140–H141": 0.96, "O143–H110": 1.65, "H142–O107": 1.77}, "bonded_neighbours_Å": {"O107": "H111 0.97, Si84 1.64", "H110": "O106 1.00", "O140": "H141 0.96, H142 0.98", "H141": "O140 0.96", "H142": "O140 0.98", "O143": "H144 0.97, H145 0.98", "H144": "O143 0.97"}, "bader_charges_e": {"O107": -1.45, "H110": 0.67, "O140": -1.2, "H141": 0.57, "H142": 0.64, "O143": -1.25, "H144": 0.6, "sum over the atoms from the gas": -0.01}, "gap_eV": {"r²SCAN+rVV10": 3.78, "HSE06-D3(BJ)": 4.85}, "dipole_e_Å": 0.92}, {"state": "the path's start", "is": "a minimum", "energy_eV": -1.19, "lengths_Å": {"H141–O143": 1.59, "H144–N132": 1.61, "Sn112–O140": 2.43, "O143–H144": 1.03, "O140–H141": 1.01, "Sn112–N132": 2.09}}, {"state": "the saddle", "is": "a saddle", "energy_eV": -1.14, "lengths_Å": {"H141–O143": 1.37, "H144–N132": 1.33, "Sn112–O140": 2.3, "O143–H144": 1.18, "O140–H141": 1.08, "Sn112–N132": 2.13}, "angles_deg": {"H144–O143–H141": 86, "O140–H141–O143": 164, "O143–H144–N132": 168, "Sn112–N132–H144": 108, "H141–O140–Sn112": 109, "N132–Sn112–O140": 83}, "imaginary_wavenumber_per_cm": 654, "bonded_neighbours_Å": {"Sn112": "O98 2.01, O140 2.30, N123 2.06, N114 2.06, N132 2.13", "N132": "H144 1.33, C131 1.47, C133 1.48, Sn112 2.13", "O140": "H142 0.96, H141 1.08, Sn112 2.30", "H141": "O140 1.08", "O143": "H145 0.96, H144 1.18", "H144": "O143 1.18, N132 1.33"}, "bader_charges_e": {"Sn112": 2.28, "N132": -1.19, "O140": -1.24, "H141": 0.65, "O143": -1.22, "H144": 0.58}, "gap_eV": {"r²SCAN+rVV10": 4.1, "HSE06-D3(BJ)": 5.14}, "dipole_e_Å": 0.75}, {"state": "the path's end", "is": "a minimum", "energy_eV": -1.73, "lengths_Å": {"H141–O143": 0.99, "H144–N132": 1.03, "Sn112–O140": 2.08, "O143–H144": 1.86, "O140–H141": 1.7, "Sn112–N132": 2.22}, "bonded_neighbours_Å": {"Sn112": "O98 2.03, O140 2.08, N123 2.07, N114 2.07, N132 2.22", "N132": "H144 1.03, C131 1.48, C133 1.48, Sn112 2.22", "O140": "H142 0.96, Sn112 2.08", "H141": "O143 0.99", "O143": "H145 0.96, H141 0.99", "H144": "N132 1.03"}, "bader_charges_e": {"Sn112": 2.32, "N132": -1.15, "O140": -1.25, "H141": 0.63, "O143": -1.21, "H144": 0.46}, "gap_eV": {"r²SCAN+rVV10": 4.07, "HSE06-D3(BJ)": 5.09}, "dipole_e_Å": 0.72}, {"state": "the surface after the step", "is": "a minimum", "lengths_Å": {"Sn112–O140": 1.96}, "stiff_vibrations_per_cm": [3818], "bonded_neighbours_Å": {"Sn112": "O98 1.95, O140 1.96, N114 2.04, N123 2.04", "O140": "H142 0.96, Sn112 1.96"}, "bader_charges_e": {"Sn112": 2.29, "O140": -1.21}, "gap_eV": {"r²SCAN+rVV10": 3.84, "HSE06-D3(BJ)": 4.9}, "band_edges_from_the_vacuum_eV": {"r²SCAN+rVV10": {"highest_filled": -5.94, "lowest_empty": -2.1}, "HSE06-D3(BJ)": {"highest_filled": -6.62, "lowest_empty": -1.72}}, "dipole_e_Å": 0.54}, {"state": "the first leaving gas", "is": "a molecule of C₂H₇N", "lengths_Å": {"H144–N132": 1.01}, "bonded_neighbours_Å": {"N132": "H144 1.01, C131 1.45, C133 1.45", "H144": "N132 1.01"}, "bader_charges_e": {"N132": -1.03, "H144": 0.34}, "homo_lumo_gap_eV": {"r²SCAN+rVV10": 5.15, "HSE06-D3(BJ)": 5.6}}, {"state": "the second leaving gas", "is": "a molecule of H₂O", "lengths_Å": {"H141–O143": 0.96}, "stiff_vibrations_per_cm": [1642, 3811, 3914], "bonded_neighbours_Å": {"H141": "O143 0.96", "O143": "H141 0.96, H145 0.96"}, "bader_charges_e": {"H141": 0.57, "O143": -1.14}, "homo_lumo_gap_eV": {"r²SCAN+rVV10": 7.22, "HSE06-D3(BJ)": 7.97}}]}, "structures": {"about": "Positions in Å of the reacting groups and the atoms that hold them, with the vacuum along +z. The slab is periodic in its plane, so two bonded atoms may be printed a cell apart. The minima and saddles are r²SCAN+rVV10's.", "the path's start": "O98 1.30 11.35 13.85; Sn112 1.55 11.36 15.84; N114 1.87 13.39 16.06; N123 3.13 10.05 15.77; C131 -1.35 11.83 15.59; N132 -0.44 10.88 16.26; C133 -0.77 9.51 15.83; H134 -1.19 12.84 15.96; H135 -2.38 11.55 15.80; H136 -1.22 11.84 14.50; H137 -0.16 8.79 16.37; H138 -0.63 9.35 14.75; H139 -1.82 9.31 16.06; O140 1.80 11.26 18.25; H141 0.89 11.16 18.68; H142 2.35 10.54 18.58; O143 -0.67 10.91 18.87; H144 -0.72 10.93 17.84; H145 -1.24 11.60 19.20", "the saddle": "O98 1.30 11.34 13.86; Sn112 1.58 11.36 15.85; N114 1.86 13.39 16.05; N123 3.15 10.04 15.75; C131 -1.35 11.84 15.54; N132 -0.46 10.87 16.20; C133 -0.78 9.50 15.74; H134 -1.23 12.83 15.99; H135 -2.39 11.53 15.67; H136 -1.14 11.92 14.47; H137 -0.19 8.78 16.30; H138 -0.60 9.37 14.67; H139 -1.84 9.31 15.92; O140 1.72 11.23 18.15; H141 0.72 11.10 18.55; H142 2.28 10.53 18.49; O143 -0.62 10.87 18.68; H144 -0.67 10.90 17.51; H145 -1.13 11.59 19.07", "the path's end": "O98 1.28 11.29 13.93; Sn112 1.69 11.37 15.91; N114 1.92 13.43 16.02; N123 3.25 10.03 15.66; C131 -1.30 12.04 15.45; N132 -0.49 11.01 16.13; C133 -0.86 9.65 15.70; H134 -1.13 13.01 15.92; H135 -2.36 11.79 15.53; H136 -1.01 12.09 14.41; H137 -0.29 8.92 16.28; H138 -0.64 9.53 14.64; H139 -1.93 9.49 15.86; O140 1.55 11.03 17.95; H141 0.13 11.20 18.87; H142 2.38 10.72 18.34; O143 -0.85 11.25 18.99; H144 -0.68 11.08 17.14; H145 -1.01 12.07 19.46"}, "run_times": ["search for the lowest product with the learned potential PET-MAD and D3(BJ), 2 runs (145 to 149 atoms): 905 to 1,039 s each on 16 vCPUs (AMD EPYC).", "first guesses at the step's saddles with the learned potential PET-MAD and D3(BJ), 2 runs (145 to 149 atoms): 539 to 558 s each on 16 vCPUs (AMD EPYC).", "relaxations with a learned potential, and not DFT, 3 runs (132 to 145 atoms): 19 to 54 s each on one shared H100.", "checks of the proposed structures with the learned potential PET-MAD and D3(BJ), 3 runs (145 to 149 atoms): 71 to 374 s each on 8 vCPUs (AMD EPYC, Intel Xeon).", "r²SCAN+rVV10 relaxation in our DFT code, with the learned potential PET-MAD choosing the steps, 16 runs (112 to 145 atoms): 32 to 212 s each on 16 vCPUs (AMD EPYC, AMD EPYC 9755, Intel Xeon).", "r²SCAN+rVV10 single point in our DFT code, with a search for lower electronic states, 19 runs (112 to 145 atoms): 43 to 204 s each on 16 vCPUs (AMD EPYC, Intel Xeon).", "r²SCAN+rVV10 relaxation of a molecule in our DFT code, with the learned potential PET-MAD choosing the steps (37 atoms): 37 s on 16 vCPUs (AMD EPYC).", "r²SCAN+rVV10 single point of a molecule in our DFT code, with a search for lower electronic states (37 atoms): 30 s on 16 vCPUs (AMD EPYC).", "search for the step's paths with the learned potential PET-MAD and D3(BJ) (145 atoms): 5,878 s on 16 vCPUs (AMD EPYC).", "searches for saddles and their ends with a learned potential, and not DFT, 3 runs (145 atoms): 32 to 400 s each on one shared H100.", "turning groups about their bonds, with no energies: 3 s on 4 vCPUs (AMD EPYC).", "r²SCAN+rVV10 relaxation of a molecule in our DFT code, with the learned potential PET-MAD choosing the steps, 4 runs (3 to 10 atoms): 12 to 44 s each on 8 vCPUs (AMD EPYC, Intel Xeon).", "r²SCAN+rVV10 single point of a molecule in our DFT code, with a search for lower electronic states, 4 runs (3 to 10 atoms): 15 to 45 s each on 8 vCPUs (AMD EPYC, Intel Xeon).", "r²SCAN+rVV10 search for saddles and their ends in our DFT code, with the learned potential PET-MAD choosing the steps (145 atoms): 3,683 s on 16 vCPUs (Intel Xeon).", "rev-vdW-DF2 single point in our DFT code, with a search for lower electronic states, 2 runs (132 to 139 atoms): 67 to 115 s each on 16 vCPUs (Intel Xeon).", "RPBE single point in our DFT code, with a search for lower electronic states, 2 runs (132 to 139 atoms): 34 to 62 s each on 16 vCPUs (AMD EPYC).", "HSE06-D3(BJ) single point in our DFT code, with a search for lower electronic states, 2 runs (132 to 139 atoms): 224 to 238 s each on 16 vCPUs (AMD EPYC).", "ωB97M-V single point in our DFT code, with a search for lower electronic states, 2 runs (132 to 139 atoms): 690 to 1,067 s each on 16 vCPUs (AMD EPYC, Intel Xeon).", "rev-vdW-DF2 single point of a molecule in our DFT code, with a search for lower electronic states, 3 runs (3 to 10 atoms): 11 to 16 s each on 8 vCPUs (AMD EPYC, Intel Xeon).", "RPBE single point of a molecule in our DFT code, with a search for lower electronic states, 3 runs (3 to 10 atoms): 6 to 11 s each on 8 vCPUs (AMD EPYC, Intel Xeon).", "HSE06-D3(BJ) single point of a molecule in our DFT code, with a search for lower electronic states, 3 runs (3 to 10 atoms): 12 to 20 s each on 8 vCPUs (AMD EPYC, Intel Xeon).", "ωB97M-V single point of a molecule in our DFT code, with a search for lower electronic states, 3 runs (3 to 10 atoms): 34 to 49 s each on 8 vCPUs (AMD EPYC).", "rev-vdW-DF2 single points on 4 structures in our DFT code, with a search for lower electronic states (145 atoms): 187 s on 16 vCPUs (AMD EPYC).", "RPBE single points on 4 structures in our DFT code, with a search for lower electronic states (145 atoms): 205 s on 16 vCPUs (Intel Xeon).", "HSE06-D3(BJ) single points on 4 structures in our DFT code, with a search for lower electronic states (145 atoms): 1,533 s on 16 vCPUs (Intel Xeon).", "ωB97M-V single points on 4 structures in our DFT code, with a search for lower electronic states (145 atoms): 5,806 s on 16 vCPUs (Intel Xeon).", "r²SCAN+rVV10 force constants by finite differences in our DFT code, 5 runs (132 to 145 atoms): 504 to 1,270 s each on 16 vCPUs (AMD EPYC).", "r²SCAN+rVV10 force constants by finite differences in our DFT code, 3 runs (3 to 10 atoms): 34 to 153 s each on 8 vCPUs (AMD EPYC).", "single points of a molecule or a capped cluster in HSE06-D3(BJ), ωB97M-V, r²SCAN+rVV10, in a triple-zeta basis, in our DFT code, 8 runs (3 to 24 atoms): 3 to 16 s each on 8 vCPUs (AMD EPYC).", "CCSD(T) of a molecule or a capped cluster in a triple-zeta basis, with MP2 in a quadruple-zeta one, in our DFT code, 4 runs (18 to 24 atoms): 99 to 189 s each on 16 vCPUs (AMD EPYC, Intel Xeon).", "CCSD(T) of a molecule or a capped cluster in a triple-zeta basis, with MP2 in a quadruple-zeta one, in our DFT code, 4 runs (3 to 11 atoms): 3 to 26 s each on 8 vCPUs (AMD EPYC)."]}